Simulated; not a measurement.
{"formula": "InAs", "space_group": "F-43m", "property": "sound speeds, the Debye temperature, and rough estimates of the thermal conductivity", "method": {"name": "Christoffel's equation for sound, starting from the crystal as relaxed in rVV10", "program": "VASP 6.6.1", "run_in": "rVV10", "by_quantity": ["Debye temperature, longitudinal speed of sound, transverse speed of sound: rVV10, from the elastic constants"], "in_general": "The elastic constants, from strained cells in the ground state's own method, give the speeds and the Debye temperature. Cahill's model gives the conductivity of a glass, and Slack's formula a rough one for the crystal, with no scattering calculated and the anharmonicity guessed from Poisson's ratio. In our test on 51 measured crystals, with r²SCAN's elastic constants, Slack's was typically off by a factor of 2.6, either way. The ground state's own program gives the stresses. Our own scripts fit the elastic constants to them, and apply the published formulas."}, "structure": {"cell": {"a": 6.217}, "sites": [["In", "4a", 0, 0, 0], ["As", "4c", 0.25, 0.25, 0.25]], "relaxed_in": "rVV10", "starting_structure": "a measured one from the Crystallography Open Database"}, "values": {"longitudinal_sound_speed_of_a_polycrystal_in_km/s": 3.87, "shear_sound_speed_of_a_polycrystal_in_km/s": 2.11, "Debye_mean_of_the_sound_speeds_in_km/s": 2.33, "highest_sound_speed_in_any_direction_in_km/s": 4.13, "lowest_sound_speed_in_any_direction_in_km/s": 1.69, "acoustic_impedance_of_a_polycrystal_in_MRayl": 20.3, "Debye_temperature_from_the_elastic_constants_in_K": 223, "least_lattice_thermal_conductivity_at_300_K_by_Cahill's_model_in_W/(m_K)": 0.45, "lattice_thermal_conductivity_at_300_K_by_Slack's_formula_in_W/(m_K)": null}, "notes_on_the_results": {"notes": ["Sound, from the elastic constants by VASP's rVV10: in a polycrystal 3.87 km/s lengthwise and 2.11 in shear, from a bulk modulus of 47.7 GPa, a shear modulus of 23.3 GPa and a density of 5.24 g/cm³. Its acoustic impedance is 20.3 MRayl.", "The three waves' speeds in km/s are 3.59, 2.45 and 2.45 along a. Over all directions they range from 1.69 to 4.13.", "Debye temperature: 223 K, from a mean speed of 2.33 km/s, which is over the single crystal's directions and weights the slowest waves most.", "Cahill's model gives 0.45 W/(m K) at 300 K for the conductivity that its lattice would have as a glass, which is roughly the least that it could have.", "In rVV10 it is a metal, whose electrons carry and scatter heat, so Slack's estimate is left out."]}, "run_times": {"this_calculation": ["The learned potential PET-OMat, finite-difference Hessian to precondition DFT's relaxation, 2 runs (2 atoms): 8 to 9 s each on 4 vCPUs (AMD EPYC).", "VASP, rVV10 relaxation in a fixed cell for the elastic constants, 2 runs (2 atoms, 19×19×19 k-mesh, 3 steps): 6.0 to 6.2 min each on 16 vCPUs (AMD EPYC).", "Together these used 3.3 vCPU-hours."]}}